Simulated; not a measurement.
{"formula": "Ti4NbRu5", "space_group": "P4/mmm", "property": "Bader charges", "method": {"name": "r²SCAN, with Bader's analysis of the density", "program": "our DFT code", "known_error": "In our tests on over 100 crystals, our DFT code's and VASP's mean charges of an element differed by 0.01 e in the median, and by about 0.3 e at most, in perchlorates, where our DFT code's match a calculation with all the electrons."}, "notes": ["Sites are numbered by element in the order of the structure's list, and are given only where an element's atoms differ by 0.05 e or more.", "A Bader charge is not an oxidation state: in a salt it's usually smaller, and in an alloy it also counts how the atoms share the space.", "Our own script averages the atoms' charges, and gives any maximum of the density on a bond between two like atoms of a non-metal or metalloid to those atoms.", "Electrons between the atoms, as in an electride, count as an atom's unless the density has a maximum there."], "structure": {"cell": {"a": 3.079, "c": 15.471}, "sites": [["Ti", "2g", 0, 0, 0.2045], ["Ti", "2g", 0, 0, 0.4015], ["Nb", "1a", 0, 0, 0], ["Ru", "1d", 0.5, 0.5, 0.5], ["Ru", "2h", 0.5, 0.5, 0.1058], ["Ru", "2h", 0.5, 0.5, 0.3021]], "relaxed_in": "r²SCAN", "starting_structure": "a calculated one from the Alexandria database"}, "values": {"mean_charges_e": {"Ti": 1.45, "Nb": 1.13, "Ru": -1.39}, "charges_of_unlike_sites_e": {"Ru1": -1.46, "Ru2": -1.3, "Ru3": -1.44}, "mean_basin_volumes_Å3": {"Ti": 9.1, "Nb": 13.1, "Ru": 19.4}}, "ground_state": {"method": "r²SCAN", "program": "our DFT code", "energy_above_hull_meV_per_atom": 8, "magnetic_order": "none"}, "run_times": {"this_property": ["Our DFT code, r²SCAN single point with Bader charges (10 atoms, 576 k-points): 27 s on 4 vCPUs (AMD EPYC)."]}}